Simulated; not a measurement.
{"formula": "Y2Pt", "space_group": "Pnma", "property": "vacancy", "of": {"defect": "Pt vacancy", "charge": 0}, "method": {"name": "r²SCAN supercell, relaxed in a fixed cell", "program": "dft", "known_error": "In 25 pure metals the vacancy's energy was 0.3 eV from the measured one on average and up to 1.1 eV off; no alloy or metallic compound was checked, and of magnetic compounds only two oxides, whose O vacancies were 0.3 and 0.9 eV too high."}, "notes": ["It is in a supercell of 48 atoms that repeats every 11.3 Å.", "In the compound the chemical potential of Pt is at most its element's, and wherever it is lower, the vacancy costs less by as much.", "The values leave out spin–orbit coupling."], "caution": "Some of these results are doubtful; see the notes after them.", "values": {"formation_energy_with_its_atom_put_in_its_element_eV": 3.91, "the_same_with_no_atom_moved_eV": 4.09, "element_as": "fcc Pt (space group Fm-3m)", "change_of_net_moment_muB": null}, "structure": {"cell": {"a": 7.151, "b": 4.802, "c": 8.8}, "sites": [["Y", "4c", 0.0085, 0.25, 0.166], ["Y", "4c", 0.1428, 0.25, 0.5826], ["Pt", "4c", 0.2412, 0.25, 0.9083]], "relaxed_in": "r²SCAN", "starting_structure": "a calculated one from the Materials Project"}, "ground_state": {"method": "r²SCAN", "program": "dft", "energy_above_hull_meV_per_atom": 0, "magnetic_order": "none"}, "notes_on_the_results": {"notes": ["Relaxing moves the nearest atoms: 7 Y by between 0.15 Å inwards and 0.20 Å outwards.", "A learned potential (PET-OMat) gave DFT its first guess, and found no other low minimum by pushing the atoms around this vacancy.", "It came out with a moment of 0.9 μB, which isn't settled, since r²SCAN gives false moments to some non-magnetic metals."]}, "run_times": {"this_property": ["The learned potential PET-OMat, relaxations of a supercell with a vacancy (47 atoms, 1 defect position): 28 s on 16 vCPUs (AMD EPYC).", "r²SCAN relaxation in a fixed cell, 3 runs (16 k-points, 4 steps): from 35 s (48 atoms) to 3.6 min (47 atoms, spin-polarised) on 16 vCPUs (AMD EPYC), summing to 5.1 min.", "r²SCAN single point, 5 runs: from 14 s (12 atoms, 500 k-points) to 11 min (47 atoms, 5×5×5 k-mesh, spin-polarised) on 16 vCPUs (AMD EPYC), summing to 19 min.", "r²SCAN single point (12 atoms, 64 k-points): 13 s on 4 vCPUs (AMD EPYC).", "Together these used 6.7 vCPU-hours.", "Its runs, timed or not, include those on the perfect crystal, but not any shared ones behind its element's energy."]}}